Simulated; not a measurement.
{"material": "amorphous Si₈₄Na₁₆ oxide", "nominal_atomic_percent": {"Na": 5.8, "O": 63.77, "Si": 30.43}, "how_its_cells_were_made": "The learned potential PET-MAD-S 1.6 cooled 6 melts of about 102 atoms (starting temperature 4300 to 4500 K) at 94 to 98 K/ps, with its pressure corrected to DFT's, to 45% of their starting temperature, and then to 300 K in a few ps. VASP, in r²SCAN+rVV10 without spin, then relaxed each glass's atoms and volume at 0 K. Springs kept the hot anions from pairing. So fast a quench leaves more disorder than a real glass has, and the composition may really crystallise or unmix.", "cell": "Number 3 of 6. One cell's values scatter about the glass's.", "atoms_in_the_cell": {"Na": 6, "O": 65, "Si": 31}, "structure": {"method": "A learned potential's quench, last relaxed in r²SCAN+rVV10 by our DFT code.", "cubic_cell_side_angstrom": 11.701, "positions_angstrom": {"Na": [[3.07, 10.06, 7.87], [10.36, 6.03, 5.91], [5.22, 3.48, 8.96], [1.09, 10.84, 9.89], [2.75, 2.38, 0.14], [4.93, 0.29, 11.57]], "O": [[5.71, 6.88, 7.05], [10.52, 6.64, 1.22], [11.41, 6.43, 10.46], [11.63, 8.71, 0.11], [1.43, 6.66, 0.79], [11.02, 4.18, 1.85], [11.23, 2.45, 8.36], [6.91, 10.79, 9.42], [9.15, 1.82, 9.91], [7.45, 9.25, 11.48], [4.67, 8.85, 4.1], [2.03, 8.76, 4.49], [4.99, 9.48, 10.56], [7.28, 3.57, 10.43], [3.14, 1.76, 3.78], [3.33, 0.64, 1.36], [8.67, 5.26, 2.21], [6.37, 5.61, 9.27], [10.72, 5.95, 3.86], [6.82, 8.19, 9.12], [6.03, 9.74, 2.0], [3.63, 6.84, 5.32], [2.64, 3.82, 5.18], [3.6, 2.35, 7.32], [10.81, 3.82, 10.52], [3.82, 7.45, 0.04], [10.02, 0.6, 0.91], [11.02, 3.71, 6.08], [6.8, 10.32, 4.47], [3.22, 7.15, 2.7], [11.61, 1.27, 10.64], [6.77, 3.3, 3.6], [4.33, 4.06, 3.15], [10.7, 1.11, 5.71], [0.07, 2.53, 3.84], [3.77, 1.97, 9.92], [4.62, 11.4, 3.51], [6.85, 11.26, 6.94], [2.13, 0.31, 8.39], [8.95, 5.59, 9.84], [0.6, 1.97, 1.33], [7.75, 7.75, 1.89], [0.18, 9.52, 2.66], [7.44, 1.15, 5.04], [10.17, 11.7, 3.41], [10.96, 5.1, 8.23], [2.0, 11.2, 3.47], [7.18, 5.9, 0.08], [4.33, 7.33, 9.21], [6.99, 1.09, 11.45], [0.67, 11.13, 0.53], [6.83, 1.62, 8.79], [0.02, 10.4, 5.1], [9.08, 10.77, 5.62], [5.73, 5.21, 5.06], [9.22, 2.9, 4.34], [8.06, 1.24, 2.53], [2.28, 9.14, 1.26], [4.7, 0.12, 8.25], [6.18, 5.71, 2.51], [4.02, 4.89, 7.09], [1.9, 3.81, 2.57], [1.55, 4.01, 7.53], [8.56, 10.32, 1.88], [2.46, 9.06, 9.89]], "Si": [[7.54, 11.3, 5.51], [3.27, 0.4, 2.9], [0.42, 3.18, 2.41], [0.75, 9.65, 1.15], [6.31, 0.14, 8.34], [5.79, 4.57, 3.57], [5.81, 7.01, 8.66], [7.45, 9.26, 1.39], [3.77, 8.37, 10.36], [7.48, 6.17, 1.66], [5.52, 10.09, 3.51], [10.65, 2.32, 9.87], [3.37, 7.91, 4.13], [9.13, 0.1, 2.16], [7.55, 1.93, 10.28], [11.55, 0.82, 0.5], [2.94, 3.7, 6.76], [3.0, 3.34, 3.68], [10.52, 5.25, 9.81], [10.43, 11.38, 4.98], [7.86, 2.16, 3.85], [11.66, 3.77, 7.56], [3.42, 1.2, 8.57], [6.56, 9.43, 10.16], [10.66, 2.56, 4.98], [4.76, 5.97, 6.1], [1.09, 9.98, 3.94], [7.48, 5.15, 10.38], [10.28, 5.55, 2.43], [2.72, 7.56, 1.21], [11.67, 7.08, 0.22]]}}, "density": {"method": "The volume that VASP's r²SCAN+rVV10 gave after the learned potential's quench.", "known_error": "It was 4% from the measured density (root mean square) in 45 oxide glasses and dense films.", "g_per_cm3": 2.12}, "thermal_conductivity": {"method": "Calculated by the harmonic theory of Allen and Feldman, in r²SCAN+rVV10 without spin, by our plane-wave PAW DFT code. That relaxed the cell's atoms again at its volume, to 0.003 eV/Å, and found its force constants by perturbation theory, at 500 eV and Γ. They were interpolated to 4×4×4 wavevectors, with the long-ranged forces of the Born charges. A mode's diffusivity sums its couplings to the others by the heat flux, and we gave that sum's delta function a Gaussian's standard deviation of 1.4 meV, which is four spacings of the lower half of the modes. The modes have Bose–Einstein statistics, and the structure is frozen at every temperature. Anharmonicity, the long free paths of sound waves, any electrons' heat and a film's interfaces are left out.", "known_error": "It usually reads low, and it failed its check on films. For about 55 bulk oxide glasses at room temperature, it gave a median 0.8 of the measured value, and 0.65 to 1.1 for eight in ten. About a quarter of those were measured as diffusivities, which we multiplied by our own heat capacities. For 19 oxide and nitride films the median was 0.8 too, but that range was 0.5 to 1.6, and it predicted the changes between one laboratory's films no better than assuming none. In–Zn and In–Ga–Zn oxides read 0.45 to 0.75, and no oxide of Hf or Zr could be checked. Other temperatures are nearly unchecked, and the cold values can be much lower still, as Si₃N₄'s was at 100 K.", "at_300_k_w_per_m_k": 0.899, "along_x_y_and_z_at_300_k_w_per_m_k": [0.997, 0.879, 0.82], "by_temperature_w_per_m_k": {"100 K": 0.469, "150 K": 0.639, "200 K": 0.755, "250 K": 0.837, "300 K": 0.899, "400 K": 0.983, "500 K": 1.04, "600 K": 1.07}}, "dielectric_response": {"method": "Perturbation theory in r²SCAN+rVV10 by our DFT code, on a shifted 2×2×2 mesh, with the ions' part from the harmonic modes at Γ. One soft mode can dominate that part in a cell.", "known_error": "These weren't themselves checked against measurements. In 356 oxide cells both constants were a median 2% above those of a method in VASP, whose static constant erred by about 25% against measured oxides. That one was 1.6 to 1.8 times too high for five of nine films with much La or Zr, and only 0.4 to 0.6 of the four highest measured constants, those of Nb₂O₅, SrTa₂O₆, LaLuO₃ and a bismuth borate.", "electronic_dielectric_constant": 2.08, "static_dielectric_constant": 4.22, "mean_born_charges_e": {"Na": 1.05, "O": -1.59, "Si": 3.13}}, "run_times": ["r²SCAN+rVV10 relaxation, perturbation theory with a field and Allen–Feldman sums in our DFT code (102 atoms): 549 s on 16 vCPUs (AMD EPYC)."]}